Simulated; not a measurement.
{"material": "amorphous B₅₈Si₄₂ at 2.279 g/cm³", "nominal_atomic_percent": {"B": 58.0, "Si": 42.0}, "how_its_cells_were_made": "Learned potentials (NEPs) cooled 6 melts of about 100 atoms (starting temperature 2200 to 2500 K) at 4.8 to 5.4 K/ps, at the stated density. Of several coolings of each, the amorphous one of lowest energy was annealed by the learned potential PET-MAD. The amorphous ones were 6 from NEP89. VASP, in r²SCAN+rVV10 without spin, then relaxed each glass's atoms at 0 K. Springs hindered gas molecules from forming while it was hot. The density is an input. So fast a quench leaves far more dangling bonds than a real film has, and the composition may really crystallise or unmix.", "cell": "Number 3 of 6. One cell's values scatter about the glass's.", "atoms_in_the_cell": {"B": 58, "Si": 42}, "structure": {"method": "A learned potential's quench, last relaxed in r²SCAN+rVV10 by our DFT code.", "cubic_cell_side_angstrom": 10.959, "positions_angstrom": {"B": [[7.06, 1.08, 9.74], [2.48, 5.68, 10.9], [10.13, 8.04, 3.66], [6.21, 5.27, 3.23], [7.6, 4.37, 2.5], [0.42, 3.24, 7.86], [5.51, 0.34, 10.45], [0.56, 4.74, 6.86], [8.37, 7.75, 6.19], [6.51, 6.24, 8.54], [2.04, 3.65, 7.33], [7.36, 4.3, 0.69], [0.12, 6.15, 7.93], [8.54, 5.52, 1.5], [6.24, 9.77, 8.2], [7.87, 7.41, 9.17], [1.76, 6.03, 7.02], [1.02, 1.52, 3.17], [0.89, 10.62, 0.25], [7.75, 10.67, 8.81], [0.01, 7.44, 2.31], [7.74, 7.17, 1.71], [5.51, 1.47, 9.14], [10.82, 0.51, 9.94], [6.38, 0.55, 7.99], [3.34, 5.17, 4.12], [0.96, 0.37, 1.85], [5.82, 5.27, 0.38], [6.36, 4.6, 8.13], [3.31, 5.79, 8.09], [0.76, 5.23, 10.9], [7.28, 9.11, 9.42], [1.77, 3.04, 8.97], [3.26, 6.79, 9.74], [3.11, 4.19, 8.83], [4.94, 10.84, 8.78], [8.27, 2.4, 6.41], [0.98, 7.94, 3.79], [10.9, 5.43, 9.47], [1.76, 7.78, 2.19], [2.4, 7.24, 8.22], [1.47, 3.13, 2.87], [7.79, 6.06, 3.08], [9.29, 3.08, 5.31], [5.73, 5.18, 9.67], [7.2, 10.46, 10.53], [5.98, 7.02, 0.96], [5.64, 9.6, 9.91], [2.04, 4.82, 3.3], [6.28, 7.0, 2.71], [10.34, 0.44, 0.62], [0.28, 3.74, 9.69], [5.11, 5.85, 1.91], [0.41, 4.55, 3.22], [2.27, 0.77, 0.58], [5.93, 4.17, 1.83], [10.25, 4.53, 8.21], [2.06, 4.01, 10.39]], "Si": [[5.29, 2.24, 2.48], [2.72, 8.9, 7.01], [7.54, 6.35, 10.82], [6.71, 8.0, 7.36], [4.91, 2.36, 4.96], [8.83, 9.14, 4.77], [3.16, 0.11, 7.88], [1.11, 9.5, 5.34], [1.0, 0.98, 5.13], [10.18, 2.42, 10.79], [4.04, 9.41, 1.95], [8.56, 2.81, 3.43], [2.88, 1.97, 6.25], [7.3, 0.99, 2.73], [1.17, 7.03, 9.92], [4.26, 0.63, 1.07], [8.5, 10.73, 1.11], [5.47, 8.63, 3.7], [10.55, 2.92, 2.17], [5.03, 5.9, 6.95], [7.97, 2.82, 10.28], [2.06, 6.59, 5.04], [9.63, 0.15, 8.27], [5.13, 4.7, 4.84], [6.7, 1.18, 6.14], [1.91, 9.73, 2.92], [9.06, 6.54, 4.62], [9.23, 8.58, 1.78], [10.38, 1.87, 6.72], [9.44, 7.3, 7.83], [4.63, 8.15, 10.84], [2.01, 2.7, 0.97], [6.92, 10.44, 4.44], [0.62, 8.63, 0.59], [4.2, 7.84, 5.52], [8.26, 3.73, 8.03], [10.5, 4.64, 5.09], [10.57, 5.53, 1.61], [10.07, 9.33, 6.75], [4.95, 3.37, 8.85], [1.79, 1.0, 9.56], [3.03, 6.1, 1.89]]}}, "density": {"method": "It's an input.", "g_per_cm3": 2.28}, "pressure": {"method": "The static pressure at that density, in r²SCAN+rVV10 by our DFT code.", "known_error": "It was within 1.5 GPa of VASP's in 19 films. It depends on the quench, and isn't a prediction of a deposited film's stress.", "gpa": -4.7}, "thermal_conductivity": {"method": "Calculated by the harmonic theory of Allen and Feldman, in r²SCAN+rVV10 without spin, by our plane-wave PAW DFT code. That relaxed the cell's atoms again at its volume, to 0.003 eV/Å, and found its force constants by perturbation theory, at 500 eV and the k-point (¼, ¼, ¼). They were interpolated to 4×4×4 wavevectors. The long-ranged forces of the Born charges are left out in this cell, where the filled and empty levels at that k-point, which may be a defect's, lie within 0.5 eV, and the levels there are smeared by 0.05 eV. A mode's diffusivity sums its couplings to the others by the heat flux, and we gave that sum's delta function a Gaussian's standard deviation of 1.5 meV, which is four spacings of the lower half of the modes. The modes have Bose–Einstein statistics, and the structure is frozen at every temperature. Anharmonicity, the long free paths of sound waves, any electrons' heat and a film's interfaces are left out.", "known_error": "It failed its check, and can read far too low. For 17 films of silicon nitride, silicon and carbon at room temperature, it gave a median 0.7 of the measured value, and 0.4 to 1.0 for eight in ten. It told them apart no better than one constant does. Hydrogenated silicon came out at a third of the measured value, and a bulk diamond-like carbon at under a tenth. Three carbon films read 0.8 to 1.5 at room temperature, and 0.4 to 0.9 at 100 K.", "cautions": ["Some of these results are doubtful; see the notes after them."], "at_300_k_w_per_m_k": 0.823, "along_x_y_and_z_at_300_k_w_per_m_k": [0.792, 0.81, 0.867], "by_temperature_w_per_m_k": {"100 K": 0.42, "150 K": 0.599, "200 K": 0.71, "250 K": 0.779, "300 K": 0.823, "400 K": 0.874, "500 K": 0.9, "600 K": 0.915}, "notes_on_the_results": {"cautions": ["In this cell, halving or doubling the Gaussian changes the value at 100 K by 18%."]}}, "run_times": ["r²SCAN+rVV10 relaxation, perturbation theory and Allen–Feldman sums in our DFT code (100 atoms): 430 s on 16 vCPUs (AMD EPYC)."]}